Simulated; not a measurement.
{"material": "amorphous As₄₇Se₅₃", "family": "infrared chalcogenide glasses", "design": {"base": "As", "second": "Se", "second_percent": 53, "third": null, "third_percent": 0, "fourth": null, "fourth_percent": 0}, "nominal_atomic_percent": {"As": 47.0, "Se": 53.0}, "method": "One cell of this glass, which learned potentials quenched from the melt and DFT then relaxed. One cell's values scatter about the glass's. The melts were cooled under a load, which was chosen to bring six trial glasses near their measured densities. So fast a quench leaves more disorder than a real glass has, and the composition may really crystallise or unmix. VASP then calculated the cells in r²SCAN+rVV10 at one k-point, without spin. A cell counts as relaxed if no force is over 0.15 eV/Å. A learned potential proposes how the ions follow a strain or a field, and directions in which it slides are pinned. That can leave one cell's modulus a fifth too high. The moduli are Voigt's averages, an upper bound. Neighbours are counted within 0.4 Å of the sum of their covalent radii but not across four-membered rings, and their means are over the atoms. The mean bond length averages each kind of bond's median. The formation energy is from the elements' crystals and molecules, whose runs had their own cutoff and k-meshes, with no correction. The electrons' responses are plain r²SCAN's. The spectrum is of independent electrons on a finer mesh, with the empty bands raised by HSE06's shift. Tauc's line is fitted where α is 100,000 to 400,000 per cm. The index is at 1550 nm, from that spectrum alone. The index leaves out the defects' absorption, below the Tauc gap or under 0.25 eV in r²SCAN. A nearly gapless cell's index can be a fifth from the others'.", "check_against_measurements": {"summary": "Against measurements on chalcogenide films and glasses, this method's mean error, and its root-mean-square error in a change, were: density 3% low and 4% (32 cases, and 1 with no value); Young's modulus 14% low and 20% (32 cases); index 7% high and 11% (18 cases); dielectric constant κ 4% high and 24% (8 cases, and 2 with no value); Tauc gap 22% low and 29% (27 cases). Over amorphous materials of all sorts, they were 1% high and 2% for 50 bond lengths, and 1% high and 13% for 53 coordination numbers. Between like materials the Tauc gap did no better than predicting no change. There were too few cases to judge dielectric constant κ. No formation energy or thermal conductivity was compared.", "properties": {"density": {"bar": "met", "least_change_taken_as_resolved": "10%"}, "Young's modulus": {"bar": "missed, with an error in a change of 20%, against a bar of 13% and 44% for predicting no change", "least_change_taken_as_resolved": "22%"}, "refractive index": {"bar": "missed, with an error in a change of 11%, against a bar of 3.5% and 22% for predicting no change", "least_change_taken_as_resolved": "13%"}, "mean bond length": {"bar": "missed, with an error in a change of 2.7% among films, against a bar of 2% and 22% for predicting no change", "least_change_taken_as_resolved": "4%"}, "mean coordination number": {"bar": "missed, with an error in a change of 13% (15% among films), against a bar of 10% and 69% for predicting no change", "least_change_taken_as_resolved": "17%"}}, "failed": {"Tauc gap, between like materials": "an error in a change of 29%, against a bar of 9% and 24% for predicting no change"}}, "atoms_in_the_cell": {"As": 48, "Se": 54}, "density_g_per_cm3": 4.287, "youngs_modulus_gpa": 12.728, "mean_coordination": 2.471, "mean_bond_length_angstrom": 2.435, "formation_energy_ev_per_atom": -0.02, "static_dielectric_constant": 9.569, "refractive_index": 2.803, "tauc_gap_ev": 1.559, "bulk_modulus_gpa": 10.697, "shear_modulus_gpa": 4.889, "electronic_dielectric_constant": 7.476, "hse06_gap_between_levels_at_gamma_ev": 1.791, "failures": [], "structure_from_the_learned_potential": {"cubic_cell_side_angstrom": 14.314, "positions_angstrom": {"As": [[6.512, 3.017, 11.903], [12.867, 10.83, 6.453], [6.541, 2.101, 1.967], [10.523, 4.551, 2.169], [7.929, 5.27, 6.64], [13.369, 1.885, 9.05], [5.485, 10.282, 2.251], [4.056, 3.205, 7.786], [2.838, 0.062, 5.929], [11.965, 13.137, 1.275], [4.834, 4.709, 0.396], [14.283, 1.45, 1.064], [6.611, 1.094, 8.297], [3.916, 9.497, 10.961], [10.615, 4.612, 8.51], [3.838, 7.884, 7.711], [13.279, 6.418, 0.273], [10.764, 9.341, 0.284], [1.635, 5.508, 7.066], [6.347, 0.744, 13.974], [2.679, 8.677, 3.909], [7.015, 8.699, 6.912], [5.903, 13.202, 7.268], [8.929, 11.015, 3.11], [0.248, 8.616, 8.489], [14.198, 4.384, 1.437], [1.919, 5.297, 2.547], [1.619, 2.245, 13.631], [0.664, 7.984, 11.72], [5.906, 12.817, 0.513], [1.991, 1.932, 7.339], [7.015, 3.378, 5.222], [13.426, 7.129, 5.598], [12.515, 7.388, 7.886], [0.14, 14.309, 11.77], [9.706, 2.405, 13.577], [1.03, 11.182, 12.986], [10.792, 9.401, 6.171], [0.377, 9.186, 6.073], [8.289, 9.588, 11.873], [3.719, 11.904, 3.053], [7.831, 14.132, 4.641], [0.436, 13.481, 3.545], [5.969, 11.818, 12.622], [10.132, 1.255, 8.363], [9.073, 5.585, 11.374], [8.573, 12.605, 9.891], [12.088, 9.281, 12.471]], "Se": [[0.168, 14.078, 9.378], [3.643, 6.221, 5.929], [4.829, 9.633, 6.391], [2.691, 5.784, 0.318], [8.627, 0.211, 13.469], [4.692, 1.749, 9.585], [4.59, 8.1, 2.525], [14.022, 5.847, 12.372], [12.365, 13.796, 3.571], [3.569, 13.081, 7.833], [5.981, 7.383, 8.687], [9.993, 13.16, 8.04], [8.991, 1.925, 5.099], [7.226, 7.011, 5.156], [3.544, 13.038, 0.937], [13.339, 10.683, 8.815], [13.96, 2.369, 12.196], [7.696, 0.47, 10.341], [0.624, 13.44, 5.974], [6.796, 10.768, 4.225], [4.229, 2.629, 1.493], [4.72, 9.899, 13.216], [7.064, 4.458, 3.146], [0.885, 7.419, 2.894], [7.798, 3.894, 13.83], [5.749, 0.599, 3.716], [12.684, 4.426, 3.27], [4.454, 4.148, 12.4], [2.971, 7.315, 11.359], [7.325, 4.479, 10.156], [11.118, 5.399, 14.274], [11.385, 1.529, 10.431], [10.305, 5.126, 6.188], [1.287, 1.407, 3.099], [10.218, 2.204, 1.592], [1.986, 10.914, 10.749], [1.787, 10.548, 2.666], [10.432, 9.738, 10.794], [9.74, 6.73, 9.367], [10.035, 11.474, 5.151], [8.929, 13.394, 2.578], [6.629, 11.591, 8.895], [11.639, 8.135, 4.324], [2.456, 0.346, 12.411], [12.066, 10.753, 1.733], [12.132, 1.474, 7.01], [0.982, 8.961, 13.891], [8.025, 7.324, 12.727], [13.021, 11.474, 12.293], [8.821, 10.687, 13.928], [14.279, 13.398, 0.563], [1.196, 3.546, 5.715], [12.958, 5.19, 8.718], [2.674, 4.68, 9.088]]}}, "structure_relaxed_by_dft": {"cubic_cell_side_angstrom": 14.494, "positions_angstrom": {"As": [[6.361, 3.127, 12.084], [13.039, 10.863, 6.487], [6.496, 2.056, 2.205], [10.887, 4.511, 1.238], [7.91, 5.352, 6.74], [13.416, 1.871, 9.338], [5.568, 10.575, 2.455], [3.996, 3.455, 7.971], [2.725, 0.287, 6.085], [12.359, 13.078, 1.182], [4.881, 4.634, 0.499], [14.469, 1.369, 1.089], [6.584, 1.381, 8.431], [4.169, 10.045, 11.248], [10.636, 4.643, 8.609], [3.79, 8.064, 7.803], [13.791, 6.24, 14.351], [11.294, 9.185, 0.264], [1.501, 5.695, 7.207], [6.138, 14.488, 13.246], [2.69, 8.841, 3.929], [6.975, 8.815, 6.946], [5.839, 13.626, 7.38], [8.922, 11.354, 3.202], [0.107, 8.597, 8.567], [0.105, 4.41, 1.402], [1.922, 5.413, 2.785], [1.379, 2.31, 13.685], [1.224, 8.023, 11.757], [6.054, 13.418, 0.964], [1.929, 2.145, 7.554], [7.039, 3.379, 5.426], [13.45, 7.13, 5.661], [12.502, 7.432, 7.947], [0.432, 14.183, 11.826], [9.473, 2.141, 13.545], [1.048, 11.322, 12.907], [10.918, 9.511, 6.13], [0.313, 9.152, 6.141], [8.614, 9.388, 12.277], [3.715, 12.09, 3.286], [7.938, 14.377, 4.909], [0.493, 13.734, 3.672], [6.379, 11.987, 13.409], [10.198, 1.346, 8.4], [9.165, 5.417, 11.556], [8.578, 12.964, 9.892], [12.413, 9.27, 12.439]], "Se": [[0.026, 14.191, 9.474], [3.543, 6.342, 6.071], [4.815, 9.789, 6.443], [2.918, 6.02, 0.674], [8.569, 14.365, 13.49], [4.654, 1.967, 9.753], [4.661, 8.4, 2.514], [0.509, 5.765, 12.336], [12.595, 13.883, 3.48], [3.522, 13.512, 7.996], [5.927, 7.549, 8.759], [9.895, 13.455, 7.947], [9.06, 2.015, 5.337], [7.07, 7.024, 5.255], [3.666, 13.452, 1.275], [13.469, 10.723, 8.866], [13.774, 1.711, 12.558], [7.797, 0.697, 10.388], [0.49, 13.884, 6.1], [6.874, 11.097, 4.459], [4.193, 2.627, 1.646], [4.248, 10.927, 13.506], [7.174, 4.205, 3.193], [0.862, 7.561, 2.923], [7.683, 3.689, 14.111], [5.784, 0.7, 4.109], [12.7, 4.625, 2.851], [4.232, 4.046, 12.755], [3.636, 7.714, 11.677], [7.048, 4.871, 10.571], [12.113, 4.652, 13.632], [11.364, 1.42, 10.535], [10.291, 5.297, 6.309], [1.238, 1.5, 3.16], [10.489, 2.108, 1.231], [1.989, 10.919, 10.654], [1.853, 10.715, 2.669], [10.576, 9.828, 10.989], [9.821, 6.698, 9.633], [10.364, 11.613, 5.057], [9.072, 13.769, 2.848], [6.556, 12.027, 9.019], [11.774, 8.179, 4.306], [2.601, 0.663, 12.406], [12.516, 10.678, 1.679], [12.284, 1.595, 7.192], [1.064, 9.101, 13.914], [8.876, 7.163, 13.213], [13.195, 11.523, 12.315], [9.265, 10.427, 14.33], [0.169, 13.472, 0.588], [1.072, 3.695, 5.897], [12.972, 5.22, 8.721], [2.548, 4.916, 9.247]]}}, "run_times": ["melt and quench on a learned NEP in LAMMPS, and an anneal on PET-MAD-S 1.6, 6 runs (98 to 102 atoms): 699 to 1,343 s each on 4 vCPUs (AMD EPYC, Intel Xeon).", "r²SCAN+rVV10 relaxation in VASP, 6 runs (98 to 102 atoms): 625 to 914 s each on 16 vCPUs (AMD EPYC, Intel Xeon).", "r²SCAN response to a field in VASP, 4 runs (98 to 102 atoms): 1,065 to 1,779 s each on 16 vCPUs (AMD EPYC, Intel Xeon).", "r²SCAN+rVV10 force constants in VASP, 4 runs (98 to 102 atoms): 441 to 704 s each on 16 vCPUs (AMD EPYC).", "r²SCAN+rVV10 elastic constants in VASP, 6 runs (98 to 102 atoms): 592 to 1,325 s each on 16 vCPUs (AMD EPYC, Intel Xeon).", "HSE06 levels in VASP, 4 runs (98 to 102 atoms): 174 to 189 s each on 16 vCPUs (AMD EPYC, Intel Xeon).", "r²SCAN optical spectrum in VASP, 4 runs (98 to 102 atoms): 357 to 457 s each on 16 vCPUs (Intel Xeon)."]}